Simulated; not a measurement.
{"formula": "Ba3In4O9", "space_group": "R32", "property": "large polarons", "method": {"name": "r²SCAN, by Fröhlich's model and Feynman's solution of it, from the band masses, the Born charges and the vibrations at Γ", "program": "dft", "known_error": "In our tests on six simple semiconductors and halides, the electrons' coupling lay within 20% of the value that follows from measurements in five (listed by Devreese, arXiv:cond-mat/0004497) and was half of it in CuCl (whose measured phonon we took from memory), and holes, edges of d or f bands and compounds of Pb, Bi or Po weren't tested."}, "notes": ["Spin–orbit coupling is left out. Where an edge is made of the levels of In, other than s levels, it can change that carrier's mass severalfold, and the other values change with the mass.", "Masses are in electron masses, at the polar phonons' energy from each band edge, and α is the Fröhlich coupling. The model leaves out short-range forces, which can trap a carrier whatever its α.", "Here k is in the reciprocal vectors of the cell that is given.", "The remaining notes are on the crystal's structure and ground state.", "The gap of an oxide of Zn, Cd, In or tetravalent Sn in r²SCAN is often half the real one."], "caution": "Some of these results are doubtful; see the notes after them.", "structure": {"cell": {"a": 5.91, "c": 24.476}, "sites": [["Ba", "3a", 0, 0, 0], ["Ba", "6c", 0, 0, 0.4196], ["In", "6c", 0, 0, 0.1593], ["In", "6c", 0, 0, 0.2822], ["O", "9d", 0.4595, 0, 0], ["O", "18f", 0.0129, 0.5396, 0.4434]], "relaxed_in": "r²SCAN", "starting_structure": "a calculated one, made by putting other elements into a structure from the Materials Project or the Crystallography Open Database and relaxing it with the learned potential PET-OMat"}, "values": {"electron_frohlich_coupling": null, "electron_polaron_binding_meV": null, "electron_polaron_mass_m_e": null, "hole_frohlich_coupling": null, "hole_polaron_binding_meV": null, "hole_polaron_mass_m_e": null, "mean_longitudinal_polar_phonon_meV": null}, "ground_state": {"method": "r²SCAN", "program": "dft", "energy_above_hull_meV_per_atom": 18, "magnetic_order": "none"}, "notes_on_the_results": {"notes": ["A vibration at Γ is too near zero to tell whether the crystal would distort. It lies at 25i cm⁻¹, and its kinetic energy is 73% O and 23% Ba.", "ε∞ is 4.31. What follows is for the undistorted crystal, and leaves out any vibration that stays imaginary with the long wave's own field. By the others, 1/ε∞ − 1/ε₀, as a mean over directions, is 0.184. The longitudinal polar modes that screen most lie between 16 and 77 meV. One mean stands for them only roughly. Of all this, only ε∞ counts as a value.", "Electrons, at Γ: the conductivity mass is 0.28, and α uses ⟨√m⟩² = 0.28. Summed over the polar modes, α is 1.72, and with a mean phonon of 47 meV the length √(ħ/2mω) is 17.1 Å. The polaron is bound by 83.0 meV, and its mass is 0.38. None of these numbers for the electrons counts as a value, since the crystal may distort.", "Holes, at the zone-boundary point k = (0.5, 0, 0.5): the conductivity mass is 1.6, and α uses ⟨√m⟩² = 2.9. Summed over the polar modes, α is 5.60, and with a mean phonon of 47 meV the length √(ħ/2mω) is 5.2 Å. The polaron is bound by 291 meV, and its mass is 78. With the band's anisotropy, the coupling is taken to add to the polaron's mass as α = 8.64 would in a round band. By direction and band, the masses run from about 0.61 to 20 or more, so one mass stands for them only roughly. The polaron's binding and mass are unsure, since so strongly coupled a carrier may well trap itself and hop, which a large polaron's model doesn't describe. None of these numbers for the holes counts as a value, since the crystal may distort, and since in r²SCAN another valley at a point near k = (0, 0, 1.42), or a flat stretch of the band, lies within 0.05 eV of their edge, and the model leaves that out."]}, "run_times": {"this_property": ["r²SCAN DFPT Γ-point phonons, permittivity and Born charges with their ground state (16 atoms, 108 k-points, further k-points of its own for the field's response): 36 s on 16 vCPUs (AMD EPYC).", "r²SCAN single point with band energies, 2 runs (16 atoms, 49 k-points): 11 s (bands at 56 k-points) and 18 s (bands at 98 k-points) on 16 vCPUs (AMD EPYC).", "r²SCAN single point with band energies, 3 runs (16 atoms, 49 k-points): from 8 s (bands at 3 k-points) to 15 s (bands at 10 k-points) on 4 vCPUs, summing to 33 s.", "Together these used 20 vCPU-minutes."]}}